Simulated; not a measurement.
{"formula": "Ti2CoRhSb2", "space_group": "Pm", "property": "spin–orbit splittings at the band edges", "method": {"name": "r²SCAN with spin–orbit coupling", "program": "dft", "known_error": "In our tests on 11 semiconductors with no atom heavier than tellurium, r²SCAN's split-off energies were typically 5% under the measured ones (in Carrier and Wei, arXiv:cond-mat/0403409), while its gaps are usually too narrow, and its spin splittings have had only one test against measurement (Sakano et al., arXiv:1205.3005)."}, "notes": ["The bands, and so the gap, were made self-consistent with spin–orbit coupling, with no atom moved.", "Coordinates of k are in the reciprocal axes of the conventional cell.", "The remaining notes are on the crystal's structure and ground state.", "r²SCAN puts the magnetic metals Cr, Fe and Co too low in energy beside many of their compounds, so one that has been made can seem unstable, most of all where that element is among its competing phases."], "caution": "The crystal's structure or ground state is in some doubt; see the notes after the results.", "structure": {"cell": {"a": 7.336, "b": 4.224, "c": 14.042, "beta": 99.83}, "sites": [["Ti", "1a", 0, 0, 0], ["Ti", "1a", 0.2436, 0, 0.7512], ["Ti", "1a", 0.492, 0, 0.5024], ["Ti", "1a", 0.7458, 0, 0.2432], ["Ti", "1b", 0.0031, 0.5, 0.5034], ["Ti", "1b", 0.2449, 0.5, 0.2435], ["Ti", "1b", 0.4998, 0.5, 0.0028], ["Ti", "1b", 0.7563, 0.5, 0.7546], ["Co", "1a", 0.1854, 0, 0.5651], ["Co", "1a", 0.6863, 0, 0.0624], ["Co", "1a", 0.9398, 0, 0.8156], ["Co", "1b", 0.1857, 0.5, 0.0611], ["Rh", "1a", 0.4317, 0, 0.3087], ["Rh", "1b", 0.4362, 0.5, 0.8147], ["Rh", "1b", 0.6861, 0.5, 0.5661], ["Rh", "1b", 0.9354, 0.5, 0.3092], ["Sb", "1a", 0.1234, 0, 0.3808], ["Sb", "1a", 0.3706, 0, 0.1181], ["Sb", "1a", 0.6344, 0, 0.8791], ["Sb", "1a", 0.8828, 0, 0.6307], ["Sb", "1b", 0.1179, 0.5, 0.878], ["Sb", "1b", 0.3641, 0.5, 0.6248], ["Sb", "1b", 0.6231, 0.5, 0.3758], ["Sb", "1b", 0.8721, 0.5, 0.1183]], "relaxed_in": "r²SCAN", "starting_structure": "a calculated one from the Open Quantum Materials Database"}, "values": {"r²SCAN_gap_without_the_coupling_eV": 0.85, "r²SCAN_gap_with_the_coupling_eV": 0.82, "valence_top_at": "Γ", "conduction_bottom_at": "zone-boundary point k = (0.5, 0.5, −0.5)", "valence_spin_splitting_meV": 0, "valence_spin_splitting_coefficient_α_eV_Å": "under 0.05", "conduction_spin_splitting_meV": 0, "conduction_spin_splitting_coefficient_α_eV_Å": 0.06}, "ground_state": {"method": "r²SCAN", "program": "dft", "energy_above_hull_meV_per_atom": 13, "magnetic_order": "none"}, "notes_on_the_results": {"notes": ["Without the coupling, neither edge is a threefold level that lies clear of the other bands, so no split-off energy is given.", "Spins at the valence edge: the band's two branches lie within 1 meV of each other. Near Γ they have no splitting that is linear in k, or one with a coefficient under 0.05 eV Å. The fit gives about 0.022, which is too small to be resolved here.", "Spins at the conduction edge: the band's two branches lie within 1 meV of each other. Near the zone-boundary point k = (0.5, 0.5, −0.5) they part by 2αk, with a linear coefficient α of 0.06 eV Å roughly across [2 0 1] and next to nothing along it. The spins turn the opposite way to k as k goes round the point, in Dresselhaus's pattern. Their component along any one axis makes up at most 58% of their squared length, with each direction of k weighted by its splitting squared. Rashba's pattern makes up 2% of the spins' squared length, with the same weights.", "The remaining notes are on the crystal's structure and ground state.", "Without spin–orbit coupling, a narrow gap in r²SCAN of a compound of Sb, Te, Hg or Tl can be too wide as well as too narrow."]}, "run_times": {"this_property": ["r²SCAN+SOC single point with band energies (24 atoms, 40 k-points, with a search for the band edges over many further k-points): 5.5 min on 16 vCPUs (AMD EPYC)."]}}